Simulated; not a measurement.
{"formula": "NiPdTeO6", "space_group": "P4_2nm", "property": "band gap and magnetic moments under pressure", "method": {"name": "r²SCAN+U (U = 2.4 eV on Ni), from cells of slightly less and more volume with the shape and atoms relaxed, at 0 K", "program": "dft", "known_error": "In our tests of r²SCAN on nine mostly stiff crystals without moments, the gap's dE/d ln V was on average 1.0 eV from the measured one and its dE/dP 7 meV per GPa, though a soft crystal's error per GPa can be many times that, and those tests say nothing of a magnet's slopes."}, "notes": ["The slopes leave out spin–orbit coupling, which can change them.", "The remaining notes are on the crystal's structure and ground state.", "In our tests on oxides of divalent Mn or Ni, the gap in r²SCAN with a U was mostly too narrow, by up to 1.8 eV.", "r²SCAN+U can choose the wrong magnetic order, or give one to a crystal that really has none."], "values": {"gap_slope_with_pressure_meV_per_GPa": 23.4, "gap_slope_with_log_volume_eV": -4.71, "least_direct_gap_slope_with_log_volume_eV": -4.71, "log_moment_slope_with_log_volume": 0.08, "hydrostatic_bulk_modulus_GPa": 201}, "structure": {"cell": {"a": 4.581, "c": 9.201}, "sites": [["Ni", "2a", 0, 0, 0], ["Pd", "2a", 0, 0, 0.3327], ["Te", "2a", 0, 0, 0.6679], ["O", "4c", 0.1903, 0.1903, 0.5042], ["O", "4c", 0.1926, 0.1926, 0.829], ["O", "4c", 0.1997, 0.1997, 0.1664]], "relaxed_in": "r²SCAN+U (U = 2.4 eV on Ni)", "starting_structure": "a calculated one from the Alexandria database"}, "ground_state": {"method": "r²SCAN+U", "program": "dft", "energy_above_hull_meV_per_atom": 0, "band_gap_eV": 0.82, "band_gap_with_spin_orbit_eV": 0.84, "magnetic_order": "antiferromagnetic"}, "notes_on_the_results": {"notes": ["With 2% less and more volume (steps of 0.02 in ln V), and the shape and atoms relaxed, in the same magnetic order, the pressure changes by +4.23 and −3.82 GPa, which is a bulk modulus of 201 GPa. Each 1% of volume changes a by 0.39% and c by 0.21%.", "The r²SCAN+U gap changes by +96 meV when squeezed and by −93 meV when stretched, so dE/d ln V is −4.71 eV and dE/dP is 23.4 meV per GPa.", "The gap stays direct, so the least direct gap has nearly the same slope.", "The integral of the spin density's size, which is 0.22 μB per atom, changes by −0.17% when squeezed and by +0.17% when stretched, so d ln m/d ln V is 0.08."]}, "run_times": {"this_property": ["r²SCAN+U relaxation in a fixed cell, 7 runs (36 atoms, 108 k-points, spin-polarised): from 87 s (2 steps) to 8.0 min (5 steps) on 16 vCPUs, summing to 30 min.", "r²SCAN+U single point with band energies, 3 runs (36 atoms, 108 k-points, bands at 47 k-points, spin-polarised): 65 s to 2.8 min each on 16 vCPUs, summing to 5.1 min.", "Together these used 9.2 vCPU-hours."]}}